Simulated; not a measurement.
{"formula": "Sr2Fe2(PO4)3F2", "space_group": "P-1", "property": "magnetic ground state among collinear orders", "method": {"name": "r²SCAN+U (U = 2.5 eV on Fe)", "program": "dft", "known_error": "On oxides and halides with a U in our tests, it told rightly whether a magnet has a net moment or is an antiferromagnet in 158 of 184, missed measured ordered moments by 0.3 μB on average, and gave an order to 10 of 11 that really have none. Its competing phases and elements may have used any of our builds. Put on one zero, their energies agreed within 0.13 meV per atom in nine of ten, but about one magnetic run in fifty ended in another state."}, "notes": ["The moments are spins alone, and a site's is that within a sphere whose radius is about 0.4 of its atom's shortest bond.", "A label such as Fe1 counts that element's sites, in the structure's order.", "In our tests on oxides, the gap in r²SCAN with a U missed measured ones by 0.5 eV on average, and was about as often too wide as too narrow."], "caution": "Some of these results are doubtful; see the notes after them.", "values": {"magnetic_order": "antiferromagnetic", "kind_of_order_is_decided_in_this_method": true, "net_moment_μB_per_formula_unit": 0.0, "site_moments_μB": {"Fe1": [3.96, -3.96], "Fe2": [3.75, -3.75], "O1": [0.04, -0.04], "O2": [0.04, -0.04], "O4": [0.05, -0.05], "O6": [0.15, -0.15], "O7": [0.12, -0.12], "O8": [0.1, -0.1], "O9": [0.1, -0.1], "O11": [0.04, -0.04], "F1": [0.06, -0.06], "F2": [0.05, -0.05]}, "list_of_orders": [{"order": "the ground state's order (spins opposed in none of the Fe1–Fe2 pairs at 4.45 Å, all of the Fe1–Fe1 pairs at 4.64 Å, all of the Fe2–Fe2 pairs at 4.74 Å and none at 4.88 Å)", "energy_meV_per_magnetic_atom": -7.7}, {"order": "spins opposed in all of the Fe1–Fe2 pairs at 4.45 Å, all of the Fe1–Fe1 pairs at 4.64 Å, all of the Fe2–Fe2 pairs at 4.74 Å and all at 4.88 Å", "energy_meV_per_magnetic_atom": -5.5}, {"order": "spins opposed in none of the Fe1–Fe2 pairs at 4.45 Å, none of the Fe1–Fe1 pairs at 4.64 Å, all of the Fe2–Fe2 pairs at 4.74 Å and none at 4.88 Å", "energy_meV_per_magnetic_atom": -4.7}, {"order": "parallel spins", "energy_meV_per_magnetic_atom": 0}]}, "structure": {"cell": {"a": 7.953, "b": 8.552, "c": 8.958, "alpha": 101.69, "beta": 114.37, "gamma": 90.38}, "sites": [["Sr", "2i", 0.1133, 0.3019, 0.4216], ["Sr", "2i", 0.2969, 0.7985, 0.4252], ["Fe", "2i", 0.1852, 0.426, 0.8345], ["Fe", "2i", 0.3329, 0.0766, 0.1647], ["P", "2i", 0.049, 0.7456, -0.0011], ["P", "2i", 0.2686, 0.0439, 0.7597], ["P", "2i", 0.4768, 0.4361, 0.2307], ["O", "2i", 0.0093, 0.6488, 0.1077], ["O", "2i", 0.1466, 0.8992, 0.6292], ["O", "2i", 0.1256, 0.2049, 0.1352], ["O", "2i", 0.1433, 0.6551, 0.8943], ["O", "2i", 0.1738, 0.8908, 0.1342], ["O", "2i", 0.1892, 0.1988, 0.7096], ["O", "2i", 0.2916, 0.0393, 0.936], ["O", "2i", 0.3239, 0.4843, 0.7076], ["O", "2i", 0.3792, 0.4098, 0.0398], ["O", "2i", 0.3768, 0.5311, 0.3236], ["O", "2i", 0.4629, 0.0501, 0.7546], ["O", "2i", 0.4932, 0.7346, 0.7277], ["F", "2i", 0.0421, 0.5835, 0.3933], ["F", "2i", 0.3481, 0.1057, 0.4158]], "relaxed_in": "r²SCAN+U (U = 2.5 eV on Fe)", "starting_structure": "a calculated one from the Materials Project"}, "ground_state": {"method": "r²SCAN+U", "program": "dft", "energy_above_hull_meV_per_atom": 35}, "notes_on_the_results": {"notes": ["By their coarse meshes of k-points, the list's energies can be several meV off.", "Spins are parallel out to 4.45 Å, and opposed in all of the Fe1–Fe1 pairs at 4.65 Å and in all of the Fe2–Fe2 pairs at 4.74 Å.", "This is the lowest state found from 43 collinear starts. The list's distances and energies, per Fe, are from rougher runs with fewer k-points, on one structure close to the final one. With the two compared states relaxed and with the full k-points, this state lies 7.6 meV per Fe below parallel spins. The list leaves out further states, from −2.7 up.", "The electrons with a U may settle in several states, and this is the lowest that a search found in this cell."]}}